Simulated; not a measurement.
{"formula": "C17H19ClN2S", "space_group": "Pc", "property": "Bader charges", "method": {"name": "r²SCAN+rVV10, with Bader's analysis of the density", "program": "our DFT code", "known_error": "In our tests on over 100 crystals, our DFT code's and VASP's mean charges of an element differed by 0.01 e in the median, and by about 0.3 e at most, in perchlorates, where our DFT code's match a calculation with all the electrons."}, "notes": ["Sites are numbered by element in the order of the structure's list, and are given only where an element's atoms differ by 0.05 e or more.", "A Bader charge is not an oxidation state: in a salt it's usually smaller, and in an alloy it also counts how the atoms share the space.", "Our own script averages the atoms' charges, and gives any maximum of the density on a bond between two like atoms of a non-metal or metalloid to those atoms.", "The remaining notes are on the crystal's structure and ground state.", "In a crystal of molecules, the gap in r²SCAN+rVV10 was typically 35 to 45% narrower than by G₀W₀ in our tests."], "structure": {"cell": {"a": 8.944, "b": 9.21, "c": 11.276, "beta": 123.24}, "sites": [["C", "2a", 0, 0.0246, 0], ["C", "2a", 0.0566, 0.1651, 0.9976], ["C", "2a", 0.0643, 0.0387, 0.6322], ["C", "2a", 0.1659, 0.2419, 0.1217], ["C", "2a", 0.1778, 0.0366, 0.2577], ["C", "2a", 0.2266, 0.1792, 0.2533], ["C", "2a", 0.3347, 0.3479, 0.7825], ["C", "2a", 0.3407, 0.2717, 0.3825], ["C", "2a", 0.3494, 0.3193, 0.9093], ["C", "2a", 0.368, 0.226, 0.5222], ["C", "2a", 0.456, 0.3504, 0.6286], ["C", "2a", 0.4768, 0.318, 0.768], ["C", "2a", 0.5064, 0.2603, 0.0235], ["C", "2a", 0.6329, 0.2588, 0.8821], ["C", "2a", 0.6484, 0.2302, 1.0096], ["C", "2a", 0.6845, 0.3727, 0.5662], ["C", "2a", 0.8675, 0.0508, 0.3641], ["H", "2a", 0.0241, 0.1488, 0.637], ["H", "2a", 0.2011, 0.3533, 0.1157], ["H", "2a", 0.2127, 0.3938, 0.693], ["H", "2a", 0.2251, -0.0158, 0.3585], ["H", "2a", 0.2375, 0.2067, 0.506], ["H", "2a", 0.2385, 0.3453, 0.9193], ["H", "2a", 0.2852, 0.3815, 0.3577], ["H", "2a", 0.3669, 0.4445, 0.5815], ["H", "2a", 0.4475, 0.1266, 0.564], ["H", "2a", 0.5183, 0.2396, 0.123], ["H", "2a", 0.7148, 0.4494, 0.7423], ["H", "2a", 0.7451, 0.2371, 0.8732], ["H", "2a", 0.7727, 0.1867, 0.098], ["H", "2a", 0.7335, 0.0428, 0.3445], ["H", "2a", 0.8806, 0.4233, 0.5319], ["H", "2a", 0.9184, 0.4738, 0.6982], ["H", "2a", 0.8631, 0.0004, 0.2746], ["H", "2a", 0.8974, 0.1662, 0.3667], ["H", "2a", 1.0096, 0.217, 0.8965], ["N", "2a", 0.6294, 0.3899, 0.6529], ["N", "2a", 0.8457, 0.4175, 0.6047], ["S", "2a", 0.5592, 0.2861, 0.4031], ["Cl", "2a", 0.9806, 0.4427, 0.3988]], "relaxed_in": "r²SCAN+rVV10", "starting_structure": "a measured one from the Crystallography Open Database"}, "values": {"mean_charges_e": {"C": 0.05, "H": 0.12, "N": -1.31, "S": 0.18, "Cl": -0.77}, "charges_of_unlike_sites_e": {"C1": -0.01, "C2": -0.05, "C3": -0.04, "C4": -0.05, "C5": -0.04, "C6": -0.03, "C7": -0.05, "C8": -0.05, "C9": -0.05, "C10": 0.02, "C11": 0.38, "C12": -0.04, "C13": -0.05, "C14": -0.05, "C15": -0.03, "C16": 1.1, "C17": -0.04, "H1": 0.05, "H2": 0.05, "H3": 0.05, "H4": 0.06, "H5": 0.07, "H6": 0.06, "H7": 0.07, "H8": 0.06, "H9": 0.03, "H10": 0.05, "H11": 0.48, "H12": 0.06, "H13": 0.07, "H14": 0.03, "H15": 0.5, "H16": 0.49, "H17": 0.01, "H18": 0.07, "H19": 0.04}, "mean_basin_volumes_Å3": {"C": 10.2, "H": 6.0, "N": 15.2, "S": 26.7, "Cl": 33.8}}, "ground_state": {"method": "r²SCAN+rVV10", "program": "our DFT code", "energy_above_hull_meV_per_atom": 145, "magnetic_order": "none"}, "notes_on_the_results": {"notes": ["The basins leave out 3% of the cell, where the density is under 0.001 electrons per bohr³.", "The remaining notes are on the crystal's structure and ground state.", "Its volume ends 6% smaller than in the measured structure from which it began. The calculation leaves out thermal and zero-point expansion."]}, "run_times": {"this_property": ["Our DFT code, r²SCAN+rVV10 single point with Bader charges (80 atoms, 48 k-points): 2.0 min on 16 vCPUs (Intel Xeon)."]}}